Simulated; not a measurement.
{"fragment": "NH2", "formula": "H2N", "covered_by": "(MeCp)*, 2 in the cell, or 1.2 a nm²", "abbreviations": {"MeCp": "methylcyclopentadienyl, C6H7"}, "face": "Ir(111)", "about": "Part of a network of reactions for the thermal atomic layer deposition of Ir on itself. The slab was cut from the crystal at rev-vdW-DF2's lattice (a = 3.859 Å), and is 11.1 Å thick, with its lowest 67% of atoms held. In rev-vdW-DF2's tests of this slab with Cl, CO and an adatom, a finer k-mesh than the energies' moved an energy of adsorption by up to 0.02 eV (1.0%), a wider cell (where the site was the same) by 0.05 eV (2.3%), and more held layers by 0.06 eV (2.9%), where the percentages are of those energies' mean size.", "method": "Plane-wave PAW DFT in our DFT code. rev-vdW-DF2 made the structures and vibrations, from starts that learned potentials proposed, and r²SCAN+rVV10, optB88-vdW and RPBE are single points on those structures. optB88-vdW is close kin to rev-vdW-DF2, so their agreement shows little. RPBE has no dispersion, so it binds large fragments too weakly, to the slab and to each other. A star marks what is adsorbed. Energies are electronic, with no zero-point energy unless they say so. PET-MAD ran with D3 dispersion. The slab is Ir150, with its lowest 100 atoms held, in a cell of 1.61 nm² by 27.5 Å, with a dipole correction. Its k-mesh is 2×2 shifted for structures and 3×3 shifted for energies, which are extrapolated from a Gaussian smearing of 0.2 eV. Each energy had a search for lower electronic states. rev-vdW-DF2's also tested for a magnet, and the other methods have spin only where it found one. In a bond or a structure the slab's atoms are marked (s) and the layer's (l), and z is from the slab's highest atom under the layer alone. Atoms count as bonded within 1.22 times the sum of their covalent radii plus 0.1 Å, and hollows of different stacking aren't told apart. Wavenumbers are with the slab held still, so by the reduced mass the stretch of a bond to one of its atoms is too low, by up to about half where that atom is much the lighter. The layer is held still too, so the stretch of a heavy atom's bond to one of its light atoms can be several times too low. The layer's copies are spectators, and whatever the equation names is added to them. Every structure has that same count, which stay whole on the slab but are arranged anew, and its energy is taken against the layer alone, as its own search arranged it, which needn't be the lowest way. What is added can squeeze the spectators into the rest of a small cell, which can cost more than on a wide face at this coverage. Only a metal atom that is added, bare or in a complex, may bond to spectators, and not if one of its ligands is their like. Any other bond to one counts as another species, and so as another step. Whether such a layer would form, or last at a process's temperature, isn't tested here.", "the_layer_alone_in_rev-vdW-DF2": {"copies_by_their_bonds": {"C to 1 Ir (×5)": 2}}, "known_errors": ["Against 9 binding energies of H, O and small molecules on Ru, Rh and Ir, derived from measurements, the mean absolute error was 0.33 eV (29% of the mean size) in rev-vdW-DF2, 0.49 (43%) in r²SCAN+rVV10, 0.33 (29%) in optB88-vdW and 0.29 (25%) in RPBE. In rev-vdW-DF2, all of them were too strong. RPBE's error is mostly that of NH₃ and two alkanes, which it binds too weakly or not at all. In rev-vdW-DF2, 7 differences between them of over 0.2 eV (0.61 on average) were 25% off, and 100% had the right sign. So rev-vdW-DF2 missed our pass mark (0.2 eV and 25%, with differences under 50% off and 85% right in sign). Trends between faces are barely tested. No measured case had a halogen, a precursor or a large ligand, or was on Mo or a compound.", "That check is of clean faces. Among spectators only two values were checked, water's binding among O on Ru and CO's barrier to burning among O on Rh (with 0.44 of a layer, against the measured 0.5), and the mean absolute error was 0.18 eV (20% of the mean size) in rev-vdW-DF2, 0.33 (37%) in r²SCAN+rVV10, 0.18 (21%) in optB88-vdW and 0.27 (30%) in RPBE. These are too few for a pass.", "A lower arrangement may exist. A fragment that is no step's reactant has seldom had such a start.", "Of 161 random states and tops on covered faces, a search twice as long from another seed found one lower by over 0.1 eV for 29 (18%), by 1.12 eV at most, and only a higher one for 25. It found one for 1 of the 2 that had none.", "In 14 random cases with no spin in the narrower cells, VASP's r²SCAN+rVV10 gave the saddles' heights over their two ends within 0.008 eV of this program's on average (1.0% of their mean size), and 0.04 eV at worst."], "search": "The learned potential PET-MAD relaxed 56 starts, and then 32 changes to the lowest. Some were set aside, as a spectator broke up (4 starts). Another learned potential relaxed the lowest again. DFT relaxed 4 of the proposed structures.", "reaction": "NH3(g) → NH2* + 0.5 H2(g)", "its_energy_eV": {"covered": {"rev-vdW-DF2": -0.31, "r²SCAN+rVV10": -0.39, "optB88-vdW": -0.31, "RPBE": 0.25, "range": "0.64 eV, 203% of their mean size (0.08 eV without RPBE)", "signs": "differ, but only by RPBE's"}, "clean": {"rev-vdW-DF2": -0.5, "r²SCAN+rVV10": -0.61, "optB88-vdW": -0.47, "RPBE": 0.08}}, "rise_from_the_clean_face_eV": {"rev-vdW-DF2": 0.19, "r²SCAN+rVV10": 0.21, "optB88-vdW": 0.16, "RPBE": 0.17, "range": "0.05 eV, 27% of their mean size (0.05 eV without RPBE)", "signs": "agree"}, "in_rev-vdW-DF2": {"bonded": "N to 2 Ir", "bonded_on_the_clean_face": "N to 2 Ir", "bonds_to_the_slab_Å": {"N1–Ir(s)": [2.1, 2.1]}, "own_bonds_Å": {"N1–H2": 1.02, "N1–H3": 1.02}, "bader_charge_e": -0.23, "bader_charges_e": {"N1": -0.97, "H2": 0.38, "H3": 0.37}, "work_function_eV": {"the_layer_alone": 4.43, "with_it": 4.13}, "wavenumbers_cm-1": "223 329 496 713 757 784 1477 3320 3424", "to_the_nearest_spectators_Å": ["H3–H(l) 3.77", "H3–H(l) 4.22"], "structure_Å": "N1 0.00 0.00 1.51; H2 -0.01 0.84 2.10; H3 0.00 -0.84 2.09; Ir(s) -1.35 0.03 -0.09; Ir(s) 1.36 0.03 -0.09; H(l) -1.33 -4.35 2.54; H(l) -3.92 -2.23 2.78"}, "notes": ["Some of the clean face's values are from a cell of another width."], "run_times": ["a search for a fragment's layers with the learned potential PET-MAD (241 atoms): 2,875 s on 16 vCPUs (AMD EPYC).", "anneals by molecular dynamics, and relaxations with a learned potential, and not DFT (176 atoms): 143 s on one shared H100.", "relaxations with a learned potential, and not DFT, 2 runs (176 to 179 atoms): 1 to 2 s each on one shared H100.", "rev-vdW-DF2 relaxation of a slab in our DFT code, 9 runs (176 to 179 atoms): 231 to 922 s each on 16 vCPUs (AMD EPYC, Intel Xeon).", "a run of our DFT code that needed more memory, 3 runs (176 to 179 atoms): 239 to 538 s each on 16 vCPUs (AMD EPYC, Intel Xeon).", "rev-vdW-DF2 single point on a slab in our DFT code, with a search for lower electronic states, 3 runs (176 to 179 atoms): 678 to 2,517 s each on 32 vCPUs (AMD EPYC, Intel Xeon).", "a search for a fragment's poses with the learned potential PET-MAD (153 atoms): 178 s on 16 vCPUs (AMD EPYC).", "a search for a fragment's poses among spectators with the learned potential PET-MAD (179 atoms): 456 s on 16 vCPUs (AMD EPYC).", "r²SCAN+rVV10 single point on a slab in our DFT code, with a search for lower electronic states, 2 runs (176 to 179 atoms): 567 to 630 s each on 16 vCPUs (AMD EPYC).", "optB88-vdW single point on a slab in our DFT code, with a search for lower electronic states, 2 runs (176 to 179 atoms): 334 to 979 s each on 16 vCPUs (Intel Xeon).", "RPBE single point on a slab in our DFT code, with a search for lower electronic states, 2 runs (176 to 179 atoms): 196 to 362 s each on 16 vCPUs (AMD EPYC, Intel Xeon).", "rev-vdW-DF2 single point on a slab in our DFT code, with a search for lower electronic states (176 atoms): 246 s on 16 vCPUs (AMD EPYC).", "rev-vdW-DF2 force constants of an adsorbate by finite differences in our DFT code (179 atoms): 2,768 s on 16 vCPUs (Intel Xeon)."]}